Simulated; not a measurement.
{"formula": "C12H11ClO", "space_group": "Cc", "property": "electric field gradients and quadrupole couplings", "method": {"name": "r²SCAN+rVV10", "program": "dft", "known_error": "In our tests on 74 crystals, 83 quadrupole couplings of various elements lay typically 10% from the measured ones, and within 25% four times in five, though small ones can be far off."}, "notes": ["The gradients are for atoms at rest. Vzz is the tensor's principal value of largest size. A coupling is the size of eQVzz/h, for the isotope's tabulated quadrupole moment Q (Stone, IAEA, INDC(NDS)-0833, 2021). A site's number counts its element's sites in the structure's order.", "Our tests had no ²H. Where water or a CH₃, NH₃ or NH₄ group turns, a measured coupling is an average, and can be far smaller.", "The remaining notes are on the crystal's structure and ground state.", "In a crystal of molecules, the gap in r²SCAN+rVV10 was typically 35 to 45% narrower than by G₀W₀ in our tests."], "caution": "Some of these results are doubtful; see the notes after them.", "structure": {"cell": {"a": 8.35, "b": 19.537, "c": 6.789, "beta": 123.1}, "sites": [["C", "4a", 0, 0.0045, 0], ["C", "4a", 0.0013, 0.0751, 0.0009], ["C", "4a", 0.0541, 0.1136, 0.5341], ["C", "4a", 0.1495, 0.1784, 0.6001], ["C", "4a", 0.1589, 0.0465, 0.5987], ["C", "4a", 0.1527, 0.4944, 0.2827], ["C", "4a", 0.1584, 0.4234, 0.286], ["C", "4a", 0.205, 0.3451, 0.8142], ["C", "4a", 0.3241, 0.4697, 0.8892], ["C", "4a", 0.331, 0.3871, 0.3935], ["C", "4a", 0.3313, 0.3106, 0.3939], ["C", "4a", 0.3602, 0.3967, 0.9113], ["H", "4a", 0.0178, 0.4784, 0.701], ["H", "4a", 0.0564, 0.2242, 0.5338], ["H", "4a", 0.0272, 0.3939, 0.2078], ["H", "4a", 0.104, 0.3531, 0.6251], ["H", "4a", 0.1234, 0.3513, 0.8959], ["H", "4a", 0.2431, 0.0417, 0.5198], ["H", "4a", 0.1855, 0.2909, 0.2933], ["H", "4a", 0.2611, 0.0414, 0.7889], ["H", "4a", 0.2591, 0.293, 0.8429], ["H", "4a", 0.4091, 0.2903, 0.3191], ["H", "4a", 0.4018, 0.2901, 0.5725], ["O", "4a", 0.3245, 0.1852, 0.7237], ["Cl", "4a", 0.2198, 0.118, 0.1399]], "relaxed_in": "r²SCAN+rVV10", "starting_structure": "a measured one from the Crystallography Open Database"}, "values": {"sites": {"C1": {"Vzz_1e21_V_per_m2": 2.6, "asymmetry": 0.31}, "C2": {"Vzz_1e21_V_per_m2": 3.4, "asymmetry": 0.91}, "C3": {"Vzz_1e21_V_per_m2": 1.75, "asymmetry": 0.76}, "C4": {"Vzz_1e21_V_per_m2": 4.71, "asymmetry": 0.28}, "C5": {"Vzz_1e21_V_per_m2": 0.69, "asymmetry": 0.05}, "C6": {"Vzz_1e21_V_per_m2": 2.88, "asymmetry": 0.14}, "C7": {"Vzz_1e21_V_per_m2": 2.73, "asymmetry": 0.23}, "C8": {"Vzz_1e21_V_per_m2": 0.88, "asymmetry": 0.65}, "C9": {"Vzz_1e21_V_per_m2": 2.4, "asymmetry": 0.38}, "C10": {"Vzz_1e21_V_per_m2": 2.76, "asymmetry": 0.26}, "C11": {"Vzz_1e21_V_per_m2": 0.9, "asymmetry": 0.46}, "C12": {"Vzz_1e21_V_per_m2": 4.16, "asymmetry": 0.22}, "H1": {"Vzz_1e21_V_per_m2": 2.88, "asymmetry": 0.07, "isotope": "2H", "quadrupole_coupling_size_MHz": 0.199, "highest_NQR_line_MHz": 0.152}, "H2": {"Vzz_1e21_V_per_m2": 2.43, "asymmetry": 0.05, "isotope": "2H", "quadrupole_coupling_size_MHz": 0.168, "highest_NQR_line_MHz": 0.128}, "H3": {"Vzz_1e21_V_per_m2": 2.74, "asymmetry": 0.09, "isotope": "2H", "quadrupole_coupling_size_MHz": 0.189, "highest_NQR_line_MHz": 0.146}, "H4": {"Vzz_1e21_V_per_m2": 2.68, "asymmetry": 0.03, "isotope": "2H", "quadrupole_coupling_size_MHz": 0.185, "highest_NQR_line_MHz": 0.14}, "H5": {"Vzz_1e21_V_per_m2": 2.77, "asymmetry": 0.02, "isotope": "2H", "quadrupole_coupling_size_MHz": 0.191, "highest_NQR_line_MHz": 0.145}, "H6": {"Vzz_1e21_V_per_m2": 2.75, "asymmetry": 0.01, "isotope": "2H", "quadrupole_coupling_size_MHz": 0.19, "highest_NQR_line_MHz": 0.143}, "H7": {"Vzz_1e21_V_per_m2": 2.79, "asymmetry": 0.04, "isotope": "2H", "quadrupole_coupling_size_MHz": 0.193, "highest_NQR_line_MHz": 0.147}, "H8": {"Vzz_1e21_V_per_m2": 2.76, "asymmetry": 0.02, "isotope": "2H", "quadrupole_coupling_size_MHz": 0.191, "highest_NQR_line_MHz": 0.144}, "H9": {"Vzz_1e21_V_per_m2": 2.77, "asymmetry": 0.05, "isotope": "2H", "quadrupole_coupling_size_MHz": 0.191, "highest_NQR_line_MHz": 0.146}, "H10": {"Vzz_1e21_V_per_m2": 2.78, "asymmetry": 0.03, "isotope": "2H", "quadrupole_coupling_size_MHz": 0.192, "highest_NQR_line_MHz": 0.146}, "H11": {"Vzz_1e21_V_per_m2": 2.74, "asymmetry": 0.03, "isotope": "2H", "quadrupole_coupling_size_MHz": 0.189, "highest_NQR_line_MHz": 0.143}, "O": {"Vzz_1e21_V_per_m2": -17.6, "asymmetry": 0.19, "isotope": "17O", "quadrupole_coupling_size_MHz": 10.9, "highest_NQR_line_MHz": 3.25}, "Cl": {"Vzz_1e21_V_per_m2": 33.9, "asymmetry": 0.12, "Vzz_axis": "towards a neighbouring C", "isotope": "35Cl", "quadrupole_coupling_size_MHz": 66.9, "highest_NQR_line_MHz": 33.5}}}, "ground_state": {"method": "r²SCAN+rVV10", "program": "dft", "energy_above_hull_meV_per_atom": 169, "magnetic_order": "none"}, "notes_on_the_results": {"notes": ["Among the atoms of Cl, Vzz lies along 2 different directions.", "By Löwdin's projections, Cl's p orbital along the axis of Vzz holds 1.29 electrons, and the two across it 1.93 each on average. These counts move charge from anions to cations, so they compare only between sites with like neighbours, and to about 0.03 electron. In our tests such counts followed large changes of a gradient, but not always those of about 10%.", "Where the asymmetry is near 1, Vzz's sign and axis say little.", "The remaining notes are on the crystal's structure and ground state.", "Its volume ends 8% smaller than in the measured structure from which it began. The calculation leaves out thermal and zero-point expansion."]}, "run_times": {"this_property": ["r²SCAN+rVV10 single point with electric field gradients (50 atoms, 96 k-points): 28 s on 16 vCPUs (AMD EPYC).", "r²SCAN+rVV10 single point (50 atoms, 96 k-points): 39 s on 16 vCPUs (AMD EPYC).", "Together these used 18 vCPU-minutes."]}}